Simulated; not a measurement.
{"formula": "Ca2Al3O6F", "space_group": "P-1", "property": "effective masses", "method": {"name": "r²SCAN without spin–orbit coupling or phonons, as the bare bands' conductivity masses, averaged over each edge's carriers at 300 K", "program": "The DFT code and BoltzTraP2 26.3.1", "known_error": "We have no test on bands as narrow as its holes', whose masses depend strongly on the functional, and whose real carriers often hop as small polarons, while in our tests the electrons' masses of 12 semiconductors were 8% off HSE06's."}, "notes": ["A carrier's mass is the harmonic mean over directions.", "The distance to the next band is the least at one k-point, among the states within 0.1 eV of the edge.", "A density-of-states mass gives the effective density of states at 300 K, and can lie under the conductivity mass where a band isn't parabolic.", "Coordinates of k are in the reciprocal axes of the conventional cell.", "The remaining notes are on the crystal's structure and ground state.", "The gap in r²SCAN is typically 20 to 30% too narrow, by our tests."], "structure": {"cell": {"a": 6.975, "b": 10.222, "c": 10.242, "alpha": 114.59, "beta": 103.24, "gamma": 103.44}, "sites": [["Ca", "2i", 0.1645, 0.3674, 0.4028], ["Ca", "2i", 0.1895, 0.9718, 0.33], ["Ca", "2i", 0.2172, 0.0013, 0.9912], ["Ca", "2i", 0.2393, 0.4021, 0.0301], ["Al", "2i", 0.0049, 0.453, 0.7621], ["Al", "2i", 0.236, 0.2313, 0.6915], ["Al", "2i", 0.3374, 0.6756, 0.7254], ["Al", "2i", 0.3348, 0.9479, 0.6793], ["Al", "2i", 0.3951, 0.7296, 0.0469], ["Al", "2i", 0.4474, 0.6942, 0.4536], ["O", "2i", 0.0286, 0.2806, 0.7427], ["O", "2i", 0.1098, 0.5092, 0.6466], ["O", "2i", 0.1391, 0.5916, 0.9575], ["O", "2i", 0.1611, 0.0393, 0.6518], ["O", "2i", 0.2303, 0.8214, 0.7434], ["O", "2i", 0.2491, 0.5389, 0.2812], ["O", "2i", 0.2911, 0.2504, 0.5411], ["O", "2i", 0.404, 0.8671, 0.5195], ["O", "2i", 0.4149, 0.9194, 0.1669], ["O", "2i", 0.4511, 0.6279, 0.5863], ["O", "2i", 0.4573, 0.3483, 0.8643], ["O", "2i", 0.4882, 0.2592, 0.0874], ["F", "2i", 0.0343, 0.1547, 0.9564], ["F", "2i", 0.1393, 0.1295, 0.2101]], "relaxed_in": "r²SCAN", "starting_structure": "a calculated one from the Materials Project"}, "values": {"electron_mass_mₑ": 0.47, "electron_masses_by_direction_mₑ": {"at 3° from [01−1]": 0.46, "at 17° from [011]": 0.47, "at 8° from a": 0.49}, "electron_density_of_states_mass_mₑ": 0.47, "effective_density_of_conduction_states_at_300_K_per_cm3": 8e+18, "conduction_bottom_at": "Γ", "distance_to_the_next_conduction_band_eV": 0.84, "hole_mass_mₑ": 13, "hole_masses_by_direction_mₑ": {"at 7° from b": 9.0, "at 10° from the normal to the ab plane": 13, "at 12° from a": 24}, "hole_density_of_states_mass_mₑ": 11, "effective_density_of_valence_states_at_300_K_per_cm3": 8.7e+20, "valence_top_at": "near k = (−0.29, 0.14, 0.09)", "distance_to_the_next_valence_band_eV": 0.0}, "ground_state": {"method": "r²SCAN", "program": "dft", "energy_above_hull_meV_per_atom": 10, "magnetic_order": "none"}, "run_times": {"this_property": ["r²SCAN single point with band energies, 6 runs (48 atoms, 16 k-points): from 10 s (bands at 1 k-point) to 2.0 min (bands at 320 k-points) on 16 vCPUs (AMD EPYC), summing to 7.5 min.", "BoltzTraP2, band interpolation and Boltzmann transport (48 atoms, 11 bands, 480 irreducible k-points): 6 s on 4 vCPUs (AMD EPYC).", "Together these used 2.0 vCPU-hours."]}}